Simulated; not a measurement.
{"formula": "Lu2NBr3", "space_group": "C2/m", "property": "Bader charges", "method": {"name": "r²SCAN+rVV10, with Bader's analysis of the density", "program": "our DFT code", "known_error": "In our tests on over 100 crystals, our DFT code's and VASP's mean charges of an element differed by 0.01 e in the median, and by about 0.3 e at most, in perchlorates, where our DFT code's match a calculation with all the electrons."}, "notes": ["Sites are numbered by element in the order of the structure's list, and are given only where an element's atoms differ by 0.05 e or more.", "A Bader charge is not an oxidation state: in a salt it's usually smaller, and in an alloy it also counts how the atoms share the space.", "Our own script averages the atoms' charges, and gives any maximum of the density on a bond between two like atoms of a non-metal or metalloid to those atoms.", "The remaining notes are on the crystal's structure and ground state.", "The gap of a halide in r²SCAN+rVV10 is typically 25 to 35% too narrow, by our tests."], "structure": {"cell": {"a": 16.937, "b": 3.746, "c": 10.963, "beta": 122.76}, "sites": [["Lu", "4i", 0.0779, 0, 0.4576], ["Lu", "4i", 0.366, 0, 0.2148], ["N", "4i", 0.0746, 0, 0.6544], ["Br", "4i", 0.1649, 0, 0.015], ["Br", "4i", 0.2781, 0, 0.3838], ["Br", "4i", 0.454, 0, 0.7577]], "relaxed_in": "r²SCAN+rVV10", "starting_structure": "a calculated one from the Alexandria database"}, "values": {"mean_charges_e": {"Lu": 1.99, "N": -1.85, "Br": -0.71}, "charges_of_unlike_sites_e": {"Lu1": 1.96, "Lu2": 2.03}, "mean_basin_volumes_Å3": {"Lu": 13.8, "N": 16.7, "Br": 33.7}}, "ground_state": {"method": "r²SCAN+rVV10", "program": "our DFT code", "energy_above_hull_meV_per_atom": 46, "magnetic_order": "none"}, "run_times": {"this_property": ["Our DFT code, r²SCAN+rVV10 single point with Bader charges (12 atoms, 144 k-points): 15 s on 16 vCPUs (Intel Xeon)."]}}